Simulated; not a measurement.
{"formula": "YPt2Ga3", "space_group": "C2/m", "property": "relaxed structure and formation energy", "method": {"name": "r²SCAN", "program": "our DFT code", "known_error": "On alloys and other crystals with few anions or none in our tests, it missed measured formation enthalpies by 0.05 eV per atom and volumes by 1.5% on average. Its competing phases and elements may have used any of our builds. Put on one zero, their energies agreed within 0.13 meV per atom in nine of ten, but about one magnetic run in fifty ended in another state."}, "notes": ["The values with spin–orbit coupling rest on a further run, with no atom moved. All the others leave it out. In our tests on six compounds, our DFT code and VASP differed by 0.01 eV per atom on average in the coupling's effect on the formation energy.", "The hull is built from a list of measured and predicted phases of these elements, in the same method. Most of those were relaxed by a learned potential and then loosely by DFT, which in a few left the potential's cell as it was.", "In our tests the cohesive energies of 22 transition metals missed by 0.4 eV per atom on average, and a compound carries its elements' errors in proportion.", "The states at the Fermi level are averaged over about 0.1 eV.", "A label such as Y1 counts that element's sites, in the structure's order.", "The formation energy is relative to hcp Y (ferromagnetic in r²SCAN, unlike the real metal; the moments lower that metal by about 40 meV per Y atom), fcc Pt and α-Ga.", "Our list of phases has no other structure of this formula, so none was compared."], "values": {"formation_energy_eV_per_atom": -0.907, "energy_above_hull_meV_per_atom": 38, "cohesive_energy_eV_per_atom": 4.91, "band_gap_eV": 0.0, "states_at_fermi_level_per_eV_per_atom": 0.41, "unenhanced_sommerfeld_coefficient_mJ_per_K2_per_mol_of_atoms": 0.96, "density_g_per_cm3": 10.65, "volume_Å3_per_atom": 17.89, "magnetic_order": "none", "formation_energy_with_spin_orbit_eV_per_atom": -0.893, "band_gap_with_spin_orbit_eV": 0.0, "states_at_fermi_level_with_spin_orbit_per_eV_per_atom": 0.4, "dimensions_of_bonding": 3, "is_polar": false, "nearest_neighbours_Å": {"Pt–Ga": 2.45, "Ga–Ga": 2.51, "Y–Pt": 3.04, "Y–Ga": 3.09}, "neighbours": {"Y1": "6 Pt (4 at 3.04 and 2 at 3.39 Å) and 10 Ga (4 at 3.30, 4 at 3.34 and 2 at 3.49 Å)", "Y2": "9 Ga at 3.09 to 3.46 Å and 6 Pt (2 at 3.18, 2 at 3.29 and 2 at 3.36 Å)", "Pt1": "6 Ga at 2.49 to 2.66 Å, 2 Pt at 3.30 Å and 3 Y (2 at 3.36 and 1 at 3.39 Å)", "Pt2": "7 Ga at 2.48 to 2.61 Å, 1 Pt at 2.98 Å and 2 Y at 3.18 Å", "Pt3": "5 Ga at 2.45 to 2.66 Å, 1 Pt at 2.98 Å and 4 Y (2 at 3.04 and 2 at 3.29 Å)", "Ga1": "4 Pt (2 at 2.56 and 2 at 2.66 Å), 4 Ga at 2.64 Å and 4 Y at 3.46 Å", "Ga2": "4 Pt (2 at 2.52 and 2 at 2.59 Å), 3 Ga (2 at 2.64 and 1 at 2.88 Å) and 3 Y (1 at 3.22, 1 at 3.34 and 1 at 3.49 Å) [3 more Ga at 3.25 to 3.40 Å]", "Ga3": "4 Pt (1 at 2.48, 2 at 2.61 and 1 at 2.66 Å), 3 Ga (2 at 2.85 and 1 at 2.88 Å) and 2 Y at 3.14 Å", "Ga4": "4 Pt (1 at 2.45, 1 at 2.49 and 2 at 2.63 Å), 1 Ga at 2.51 Å and 4 Y (2 at 3.09 and 2 at 3.34 Å)", "Ga5": "3 Ga (1 at 2.51 and 2 at 2.85 Å), 4 Pt (1 at 2.54, 1 at 2.59 and 2 at 2.60 Å) and 3 Y (2 at 3.30 and 1 at 3.42 Å) [2 more Ga at 3.25 Å]"}, "lowest_mixture_of_other_formulas": [{"formula": "YPt2Ga4", "space_group": "Pnma", "share_of_atoms": 0.583, "formation_energy_eV_per_atom": -0.869, "structure_is_from": "Alexandria"}, {"formula": "Y4Pt7Ga6", "space_group": "Im-3m", "share_of_atoms": 0.354, "formation_energy_eV_per_atom": -1.127, "structure_is_from": "our own calculations"}, {"formula": "PtGa2", "space_group": "Fm-3m", "share_of_atoms": 0.062, "formation_energy_eV_per_atom": -0.63, "structure_is_from": "the Materials Project"}], "energy_above_that_mixture_meV_per_atom": 38}, "structure": {"cell": {"a": 16.644, "b": 4.051, "c": 9.826, "beta": 103.57}, "sites": [["Y", "2a", 0, 0, 0], ["Y", "4i", 0.1503, 0, 0.7016], ["Pt", "4i", 0.2094, 0, 0.0984], ["Pt", "4i", 0.3556, 0, 0.55], ["Pt", "4i", 0.4893, 0, 0.2254], ["Ga", "2d", 0, 0.5, 0.5], ["Ga", "4i", 0.0483, 0, 0.3658], ["Ga", "4i", 0.2222, 0, 0.373], ["Ga", "4i", 0.3529, 0, 0.0629], ["Ga", "4i", 0.3614, 0, 0.8108]], "relaxed_in": "r²SCAN", "before_relaxation": {"source": "a calculated one from the Alexandria database", "space_group": "C2/m", "cell": {"a": 16.8, "b": 4.092, "c": 9.998, "beta": 104.84}, "sites": [["Y", "2a", 0, 0, 0], ["Y", "4i", 0.1539, 0, 0.7054], ["Pt", "4i", 0.2048, 0, 0.1131], ["Pt", "4i", 0.3576, 0, 0.5486], ["Pt", "4i", 0.4822, 0, 0.2219], ["Ga", "2d", 0, 0.5, 0.5], ["Ga", "4i", 0.0451, 0, 0.3609], ["Ga", "4i", 0.2204, 0, 0.3795], ["Ga", "4i", 0.3437, 0, 0.0555], ["Ga", "4i", 0.3687, 0, 0.81]]}}, "notes_on_the_results": {"notes": ["DFT reaches this structure both by itself and after a learned potential has taken the relaxation's first steps. No distortion of lower symmetry was looked for, except any that an order of spins or orbitals brings, so the crystal may be unstable against one.", "No lower state came from starting with parallel spins."]}, "run_times": {"relaxation_and_ground_state": ["The learned potential PET-MAD, first guess at the structure, which DFT may not use (18 atoms): 10 s on 4 vCPUs (AMD EPYC).", "Our DFT code, r²SCAN single point, 2 runs (18 atoms, 36 k-points, spin-polarised): 22 to 30 s each on 4 vCPUs (Intel Xeon).", "Our DFT code, r²SCAN single point, 4 runs (18 atoms): from 9 s (120 k-points, light settings) to 25 s (288 k-points) on 16 vCPUs, summing to 74 s.", "Our DFT code, r²SCAN relaxation, 2 runs (18 atoms): 20 s (60 k-points, 7 steps) and 26 s (120 k-points, 6 steps) on 16 vCPUs (Intel Xeon).", "Our DFT code, r²SCAN single point with band energies (18 atoms, 144 k-points, bands at 229 k-points): 64 s on 16 vCPUs (Intel Xeon).", "Our DFT code, r²SCAN single point with density of states (18 atoms, 60 k-points, 480-point k-mesh for the density of states): 34 s on 16 vCPUs (Intel Xeon).", "Our DFT code, r²SCAN+SOC single point with density of states (18 atoms, 60 k-points, 480-point k-mesh for the density of states): 1.7 min on 16 vCPUs (Intel Xeon).", "Together these used 90 vCPU-minutes."]}}